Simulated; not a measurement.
{"formula": "Ba3YIr2O9", "space_group": "P-3m1", "property": "band gap", "method": {"name": "HSE06, without phonons or spin–orbit coupling", "program": "The DFT code (and the DFT code for the ground state's spin–orbit coupling)", "known_error": "In our one test on a magnet of a 4d or 5d metal HSE06's gap was about 2 eV wider than the measured one, and in 44 magnetic insulators of 3d metals it missed by 0.7 eV on average."}, "notes": ["The least direct gap is taken within one spin.", "HSE06 with spin–orbit coupling isn't set up here for magnets.", "Spin–orbit coupling, which is left out, may change this gap.", "An atomic sphere holds only a third to three quarters of a 4d or 5d ion's spin.", "The remaining notes are on the crystal's structure and ground state.", "Without a U, r²SCAN can turn an insulating oxide or halide with moments into a metal.", "The magnetic orders were compared without spin–orbit coupling, which is strong on Ir, and can change which is lowest.", "r²SCAN can give a metal moments that are too large, or that the real one lacks, and can choose the wrong order."], "caution": "Some of these results are doubtful; see the notes after them.", "values": {"band_gap_eV": 0.41, "gap_type": "indirect", "valence_top_at": "L", "conduction_bottom_at": "M", "least_direct_gap_eV": 0.55, "least_direct_gap_at": "M", "band_gap_with_spin_orbit_eV": null, "sizes_of_the_largest_moments_within_atomic_spheres_μB": {"Ir": 0.75, "O": 0.21}}, "structure": {"cell": {"a": 5.827, "c": 7.153}, "sites": [["Ba", "1a", 0, 0, 0], ["Ba", "2d", "1/3", "2/3", 0.3274], ["Y", "1b", 0, 0, 0.5], ["Ir", "2d", "1/3", "2/3", 0.8421], ["O", "3e", 0.5, 0, 0], ["O", "6i", 0.1767, 0.8233, 0.6811]], "relaxed_in": "r²SCAN", "starting_structure": "a calculated one from the Alexandria database"}, "ground_state": {"method": "r²SCAN", "program": "The DFT code, and the DFT code for spin–orbit coupling, in r²SCAN's locally collinear form", "energy_above_hull_meV_per_atom": 18, "band_gap_eV": 0.0, "band_gap_with_spin_orbit_eV": 0.0, "magnetic_order": "ferromagnetic"}, "notes_on_the_results": {"notes": ["Both edges belong to the minority spin.", "HSE06's state is the lower of two that were found with the d or f orbitals filled differently, by 9 meV per atom.", "Its orbitals have less symmetry than the structure, which wasn't relaxed in that state. A distortion would probably widen the gap, and an edge may lie at only some of the k-points that the structure makes equivalent.", "HSE06 can hold up moments and open a false gap in a compound of a 4d or 5d metal that is really a metal, as many ruthenates and molybdates are.", "The remaining notes are on the crystal's structure and ground state.", "The crystal lies 18 meV per atom above another structure of this formula, one from the Materials Project in space group P6_3/mmc.", "The Ir ions lie on a symmetry axis and, by a rough count from the net moment, may have their d level partly filled, and no run started from a Jahn–Teller distortion that alternates from ion to ion. So r²SCAN could have missed a gap that needs such a distortion, or an order of the orbitals or charges.", "With spin–orbit coupling, Ir's spin density can point many ways within each atom, and r²SCAN has no unique form for that. The run with it takes the locally collinear form, which follows the spin's direction at each point. The gap and Ir's spin can depend strongly on that choice, and on the code. The projected form, which is the DFT code's default and takes only the spin along one axis, tends to give narrower gaps, and the multicollinear form wider ones. None is known to be the most accurate."]}, "run_times": {"this_property": ["HSE06 single point with band energies, 2 runs (15 atoms, 100 k-points, bands at 9 k-points, spin-polarised): 2.4 to 3.6 min each on 16 vCPUs (Intel Xeon).", "PBEsol+U single point, 3 runs (15 atoms, 18 k-points, spin-polarised): 8 to 9 s each on 4 vCPUs (Intel Xeon), summing to 26 s.", "PBEsol+U search for the lowest filling of the orbitals (15 atoms, 18 k-points, spin-polarised, light settings): 1.9 min on 4 vCPUs (Intel Xeon).", "PBEsol+U single point (15 atoms, 18 k-points, spin-polarised): 27 s on 4 vCPUs (Intel Xeon).", "HSE06 single point with band energies, 2 runs (15 atoms, 100 k-points, bands at 10 k-points, spin-polarised): 12 to 15 min each on 16 vCPUs (Intel Xeon).", "Together these used 9.1 vCPU-hours."]}}